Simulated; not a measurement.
{"formula": "Bi2Te3", "space_group": "R-3m", "property": "sound speeds, the Debye temperature, and rough estimates of the thermal conductivity", "method": {"name": "Christoffel's equation for sound, starting from the crystal as relaxed in rVV10", "program": "VASP 6.6.1", "run_in": "rVV10", "by_quantity": ["Debye temperature, longitudinal speed of sound, transverse speed of sound: rVV10, from the elastic constants"], "in_general": "The elastic constants, from strained cells in the ground state's own method, give the speeds and the Debye temperature. Cahill's model gives the conductivity of a glass, and Slack's formula a rough one for the crystal, with no scattering calculated and the anharmonicity guessed from Poisson's ratio. In our test on 51 measured crystals, with r²SCAN's elastic constants, Slack's was typically off by a factor of 2.6, either way. The ground state's own program gives the stresses. Our own scripts fit the elastic constants to them, and apply the published formulas."}, "values": {"longitudinal_sound_speed_of_a_polycrystal_in_km/s": 2.76, "shear_sound_speed_of_a_polycrystal_in_km/s": 1.58, "Debye_mean_of_the_sound_speeds_in_km/s": 1.69, "highest_sound_speed_in_any_direction_in_km/s": 3.29, "lowest_sound_speed_in_any_direction_in_km/s": 1.25, "acoustic_impedance_of_a_polycrystal_in_MRayl": 20.0, "Debye_temperature_from_the_elastic_constants_in_K": 152, "least_lattice_thermal_conductivity_at_300_K_by_Cahill's_model_in_W/(m_K)": 0.29, "lattice_thermal_conductivity_at_300_K_by_Slack's_formula_in_W/(m_K)": 2.9}, "structure": {"cell": {"a": 4.497, "c": 31.372}, "sites": [["Bi", "6c", 0, 0, 0.3995], ["Te", "3a", 0, 0, 0], ["Te", "6c", 0, 0, 0.2118]], "relaxed_in": "rVV10", "starting_structure": "a measured one from the Crystallography Open Database"}, "notes_on_the_results": {"notes": ["Sound, from the elastic constants by VASP's rVV10: in a polycrystal 2.76 km/s lengthwise and 1.58 in shear, from a bulk modulus of 31.1 GPa, a shear modulus of 18.0 GPa and a density of 7.26 g/cm³. Its acoustic impedance is 20.0 MRayl.", "The three waves' speeds in km/s are 2.98, 2.17 and 1.25 along a; 2.26, 1.76 and 1.76 along c. Over all directions they range from 1.25 to 3.29.", "Debye temperature: 152 K, from a mean speed of 1.69 km/s, which is over the single crystal's directions and weights the slowest waves most.", "Cahill's model gives 0.29 W/(m K) at 300 K for the conductivity that its lattice would have as a glass, which is roughly the least that it could have.", "Slack's formula gives 2.9 W/(m K) at 300 K, for 5 atoms in the primitive cell and a Grüneisen parameter of 1.53, which is only guessed from Poisson's ratio, 0.26. No scattering of phonons was calculated."]}, "run_times": {"this_calculation": ["The learned potential PET-OMat, finite-difference Hessian to precondition DFT's relaxation, 5 runs (5 atoms): 7 to 10 s each on 4 vCPUs, summing to 42 s.", "VASP, rVV10 relaxation in a fixed cell for the elastic constants, 5 runs (5 atoms, 15×15×15 k-mesh): from 7.6 min (3 steps) to 47 min (4 steps) on 16 vCPUs (AMD EPYC), summing to 2.6 h.", "VASP, rVV10 single point for the elastic constants (5 atoms, 15×15×15 k-mesh): 4.2 min on 16 vCPUs (AMD EPYC).", "Together these used 43 vCPU-hours."]}}